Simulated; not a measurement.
{"formula": "CsGeH", "space_group": "P2_1/m", "property": "electric field gradients and quadrupole couplings", "method": {"name": "r²SCAN+rVV10", "program": "dft", "known_error": "In our tests on 74 crystals, 83 quadrupole couplings of various elements lay typically 10% from the measured ones, and within 25% four times in five, though small ones can be far off."}, "notes": ["The gradients are for atoms at rest. Vzz is the tensor's principal value of largest size. A coupling is the size of eQVzz/h, for the isotope's tabulated quadrupole moment Q (Stone, IAEA, INDC(NDS)-0833, 2021).", "Our tests had no ²H."], "caution": "The crystal's structure or ground state is in some doubt; see the notes after the results.", "values": {"sites": {"Cs": {"Vzz_1e21_V_per_m2": 6.16, "asymmetry": 0.37, "Vzz_axis": "along b", "isotope": "133Cs", "quadrupole_coupling_size_MHz": 0.511, "highest_NQR_line_MHz": 0.108}, "Ge": {"Vzz_1e21_V_per_m2": -7.78, "asymmetry": 0.22, "isotope": "73Ge", "quadrupole_coupling_size_MHz": 36.9, "highest_NQR_line_MHz": 6.12}, "H": {"Vzz_1e21_V_per_m2": 1.03, "asymmetry": 0.01, "isotope": "2H", "quadrupole_coupling_size_MHz": 0.071, "highest_NQR_line_MHz": 0.053}}}, "structure": {"cell": {"a": 5.475, "b": 4.185, "c": 7.521, "beta": 109.32}, "sites": [["Cs", "2e", 0.1659, 0.25, 0.307], ["Ge", "2e", 0.4253, 0.25, 0.89], ["H", "2e", 0.1456, 0.25, 0.9149]], "relaxed_in": "r²SCAN+rVV10", "starting_structure": "a guess, made by putting other elements into a known structure and scaling its cell"}, "ground_state": {"method": "r²SCAN+rVV10", "program": "dft", "energy_above_hull_meV_per_atom": 17, "magnetic_order": "none"}, "notes_on_the_results": {"notes": ["The remaining notes are on the crystal's structure and ground state.", "At its size, the gap in r²SCAN+rVV10 is typically 20 to 40% too narrow, by our tests, and can be under half the real one."]}, "run_times": {"this_property": ["r²SCAN+rVV10 single point with electric field gradients (6 atoms, 240 k-points): 17 s on 4 vCPUs (Intel Xeon)."]}}